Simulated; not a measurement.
{"step": "WO2(CH3)Cl* → WO2Cl* + CH3*", "face": "W(110)", "about": "Part of a network of reactions for the thermal atomic layer deposition of W on itself. The slab was cut from the crystal at rev-vdW-DF2's lattice (a = 3.172 Å), and is 6.7 Å thick, with its lowest 50% of atoms held. In rev-vdW-DF2's tests of this slab with Cl, CO and an adatom, a finer k-mesh than the energies' moved an energy of adsorption by up to 0.04 eV (2.1%), a wider cell (where the site was the same) by 0.010 eV (0.5%), and more held layers by 0.02 eV (0.8%), where the percentages are of those energies' mean size.", "method": "Plane-wave PAW DFT in our DFT code. rev-vdW-DF2 made the structures and vibrations, from starts that learned potentials proposed, and r²SCAN+rVV10, optB88-vdW and RPBE are single points on those structures. optB88-vdW is close kin to rev-vdW-DF2, so their agreement shows little, and RPBE has no dispersion, so it binds large fragments too weakly. A star marks what is adsorbed. Each fragment is alone in its cell on a clean face, where a film that grows is crowded and rough. Energies are electronic, with no zero-point energy unless they say so. The slab is W64, with its lowest 32 atoms held, in a cell of 1.14 nm² by 25 Å, with a dipole correction. Its k-mesh is 3×3 for structures and 3×3 for energies, which are extrapolated from a Gaussian smearing of 0.2 eV. Each energy had a search for lower electronic states. rev-vdW-DF2's also tested for a magnet, and the other methods have spin only where it found one. Wavenumbers are with the slab held still, so by the reduced mass the stretch of a bond to one of its atoms is too low, by up to about half where that atom is much the lighter. Reactants and products are each at their lowest found, and apart, from runs that aren't among those timed here. Atoms count as bonded within 1.22 times the sum of their covalent radii plus 0.1 Å, and hollows of different stacking aren't told apart.", "search": "The learned potential PET-MAD began 18 scans and 40 guesses with the bonds half made, and refined the lowest, which it also tried at 24 other places. Another learned potential climbed from 32 copies of the lowest tops. DFT tried 1 of the lowest paths, and a lower one may exist. Moves between sites and conformers are taken to be faster than the step. One calculator jumped between all these structures, which is the likely cause of any warning on its trajectory's energy.", "known_errors": ["Against 15 barriers of small molecules on Ru, Rh, Ir and NiAl, derived from measurements (three are those of functionals that match molecular beams, one of them RPBE), the mean absolute error was 0.41 eV (46% of the mean size) in rev-vdW-DF2, 0.50 (55%) in r²SCAN+rVV10, 0.35 (39%) in optB88-vdW and 0.16 (18%) in RPBE. On average rev-vdW-DF2 put the 7 from the gas 0.56 eV (77%) too low, the 5 splittings on the surface 0.29 eV (31%) too low and the 3 recombinations 0.28 eV (22%) too high. In rev-vdW-DF2, 29 differences between them of over 0.2 eV (0.87 on average) were 58% off, and 86% had the right sign. So rev-vdW-DF2 missed our pass mark (0.2 eV and 25%, with differences under 50% off and 85% right in sign). RPBE met it. Trends between faces are barely tested. No measured case had a halogen, a precursor or a large ligand, or was on Mo or a silicide.", "In all 26 whole reactions that were checked against tabulated enthalpies (of metal halides, carbonyls and RuO₄), all four methods put the way from the gaseous precursor to the film too far uphill, by a mean 1.6 to 1.9 eV a molecule (47% to 57% of the mean size). Their spread doesn't show this error, and how it's shared among the steps is unknown.", "A random 162 steps were searched again on PET-MAD alone, about three times as hard and from another seed. In rev-vdW-DF2 its top was over 0.1 eV lower (about 14% of a typical barrier) in 24, and that much higher in 11. Only 10 of the lower ones were converged saddles that lead to the products, and those were at most 0.5 eV lower.", "As a test of the program alone, VASP made r²SCAN+rVV10 single points on the same structures for 1099 steps of smaller fragments without spin. Its barriers differed from our DFT code's by a mean 0.004 eV (0.6% of their mean size), and by at most 0.03."], "outcome": "The top is a saddle that was converged on DFT's forces, with a negative curvature along its mode. DFT relaxations from its two sides gave the structures before and after it. Those could stop at 0.05 eV/Å, so either may be a shelf and no true minimum. The saddle's mode hardly changes the reacting W–C distance, so it's mainly another motion, such as a turn, a slide or an approach to the slab.", "top_above_the_reactants_eV": {"rev-vdW-DF2": 0.41, "r²SCAN+rVV10": 0.45, "optB88-vdW": 0.49, "RPBE": 0.67, "range": "0.26 eV, 51% of their mean size (0.08 eV without RPBE)"}, "reaction_energy_eV": {"rev-vdW-DF2": -0.48, "r²SCAN+rVV10": -0.63, "optB88-vdW": -0.35, "RPBE": -0.31, "range": "0.32 eV, 72% of their mean size (0.28 eV without RPBE)", "signs": "agree"}, "rates": {"about": "By transition-state theory, at kT/h over the highest in free energy of the top and the two sides, with no tunnelling, diffusion or count of equivalent paths. Where two fragments meet, a constant is per site, and is to be multiplied by both coverages. The adsorbate's atoms vibrate harmonically on a rigid slab, with imaginary modes and those under 50 cm⁻¹ raised to that, which understates the entropy of what is loosely bound.", "°C": [200, 300, 400], "forward": {"rev-vdW-DF2_zero_point_change_to_the_top_eV": -0.03, "rev-vdW-DF2_prefactor_over_the_top_at_300_°C_per_s": "1.0e+12", "log10_rate_constant_per_s": {"rev-vdW-DF2": [7.9, 8.6, 9.1], "r²SCAN+rVV10": [7.5, 8.3, 8.8], "optB88-vdW": [7.1, 7.9, 8.5], "RPBE": [5.1, 6.3, 7.2], "range": [2.8, 2.3, 1.9], "range_without_RPBE": [0.8, 0.7, 0.6]}}, "backward": {"rev-vdW-DF2_zero_point_change_to_the_top_eV": 0.03, "rev-vdW-DF2_prefactor_over_the_top_at_300_°C_per_s": "2.0e+12", "log10_rate_constant_per_s": {"rev-vdW-DF2": [2.4, 4.2, 5.4], "r²SCAN+rVV10": [0.5, 2.5, 4.0], "optB88-vdW": [3.0, 4.6, 5.8], "RPBE": [1.5, 3.4, 4.7], "range": [2.5, 2.1, 1.8], "range_without_RPBE": [2.5, 2.1, 1.8]}}}, "in_rev-vdW-DF2": {"apart": {"WO2(CH3)Cl*": "W to 4 W; Cl to 1 W; O to 1 W (×2)", "WO2Cl*": "W to 4 W; O to 1 W; O to 3 W", "CH3*": "C to 3 W"}, "along_the_path": {"before": {"eV_against_the_top_on_the_structures_mesh": -0.07, "parting_W1–C2_Å": 2.68, "bonded": "W to 4 W; C to 2 W; Cl to 1 W; O to 1 W (×2)"}, "top": {"eV_against_the_top_on_the_structures_mesh": 0.0, "parting_W1–C2_Å": 2.44, "bonded": "W to 4 W; C to 1 W; Cl to 1 W; O to 1 W (×2)"}, "after": {"eV_against_the_top_on_the_structures_mesh": -0.4, "parting_W1–C2_Å": 3.45, "bonded": "W to 4 W; C to 3 W; Cl to 1 W; O to 1 W (×2)"}}, "at_the_top": {"bonds_to_the_slab_Å": {"W1–W(s)": [2.62, 2.68, 2.84, 3.09], "C2–W(s)": [2.31], "Cl6–W(s)": [2.55], "O7–W(s)": [2.02], "O8–W(s)": [2.0]}, "own_bonds_Å": {"W1–C2": 2.44, "C2–H3": 1.1, "C2–H4": 1.1, "W1–H5": 2.05, "C2–H5": 1.15, "W1–Cl6": 2.49, "W1–O7": 1.86, "W1–O8": 1.87}, "bader_charge_e": -1.61, "bader_charges_e": {"W1": 1.45, "C2": -0.44, "H3": 0.02, "H4": 0.02, "H5": -0.07, "Cl6": -0.59, "O7": -1.01, "O8": -1.0}, "work_function_eV": {"clean": 5.02, "with_it": 4.77}, "d_band_centre_of_the_bonded_atoms_when_clean_eV": 0.0, "largest_move_of_a_slab_atom_Å": 0.21, "wavenumbers_cm-1": "47i 84 87 123 152 165 192 248 259 270 299 384 403 450 581 655 673 698 1281 1292 1419 2435 2894 2940", "structure_Å": "W1 0.00 0.00 2.12; C2 -1.55 -1.88 2.25; H3 -2.63 -1.79 2.49; H4 -1.25 -2.92 2.46; H5 -1.11 -1.35 3.18; Cl6 -2.05 1.30 2.66; O7 1.45 -1.16 2.21; O8 0.95 1.61 2.09; W(s) -1.11 -1.30 0.06; W(s) -1.95 1.31 0.12; W(s) 1.67 -1.27 0.21; W(s) 0.83 1.45 0.10"}}, "run_times": ["a search for a fragment's poses with the learned potential PET-MAD (72 atoms): 416 s on 16 vCPUs (AMD EPYC).", "a search for a step's saddles with the learned potential PET-MAD (72 atoms): 1,023 s on 16 vCPUs (AMD EPYC).", "rev-vdW-DF2 search for a saddle and its ends in our DFT code, with the learned potential PET-MAD choosing the steps (72 atoms): 1,535 s on 16 vCPUs (AMD EPYC).", "rev-vdW-DF2 relaxation of a slab in our DFT code (64 atoms): 78 s on 16 vCPUs (Intel Xeon).", "rev-vdW-DF2 single point on a slab in our DFT code, with a search for lower electronic states, 3 runs (64 to 72 atoms): 122 to 496 s each on 16 vCPUs (AMD EPYC, Intel Xeon).", "r²SCAN+rVV10 single point on a slab in our DFT code, with a search for lower electronic states, 2 runs (64 to 72 atoms): 151 to 356 s each on 16 vCPUs (AMD EPYC, Intel Xeon).", "optB88-vdW single point on a slab in our DFT code, with a search for lower electronic states, 2 runs (64 to 72 atoms): 45 to 73 s each on 16 vCPUs (AMD EPYC).", "RPBE single point on a slab in our DFT code, with a search for lower electronic states, 2 runs (64 to 72 atoms): 29 to 61 s each on 16 vCPUs (AMD EPYC).", "searches for saddles and their ends with a learned potential, and not DFT (72 atoms): 21 s on one shared H100.", "rev-vdW-DF2 force constants of an adsorbate by finite differences in our DFT code, 2 runs (72 atoms): 846 to 1,299 s each on 16 vCPUs (AMD EPYC)."]}